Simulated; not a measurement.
{"material": "amorphous Ga₂O₃", "defect": "Nb in place of Ga", "method": "These results are calculated by density functional theory, in the hybrid HSE06 unless a key names another functional. The film is modelled by 6 periodic cells, with no surface, which were chosen from 8 for a low energy and a wide gap. First the learned potential PET-MAD-S 1.6 quenched them from the melt at about 50 K/ps, with springs to keep hot anions from pairing. r²SCAN then aged each by keeping whichever of over 100 local disturbances lowered it, and r²SCAN+rVV10 relaxed it to zero stress. Plain r²SCAN then relaxed its atoms once more. Each site is a random Ga atom of a cell. The film only relaxes about the defect, and isn't melted or annealed with it, so an impurity that was there during growth may be bonded otherwise. Our plane-wave PAW DFT code relaxed each charge at fixed volume and spin, first in r²SCAN (500 eV) from distorted starts and from the neighbouring charges' structures, and then in HSE06 (450 eV) from the best of those, at the k-point (¼, ¼, ¼), with Γ too for the band edges. Spin–orbit coupling and zero-point motion are left out. Charged cells have Kumagai and Oba's correction, and vertical levels that of Gake et al., both in our own code, with the film's dielectric constants from perturbation theory in r²SCAN, at Γ in one to three of its cells.", "known_error": "In our tests, mostly on vacancies, H and main-group guests in oxides and nitrides, a site's thermodynamic level in HSE06 moved by 0.05 eV in VASP at the same structures (root mean square), by 0.2 in a cell four times as large, and by 0.2 with 60% more starts, which moved a mean of six sites by 0.1. Most hardly moved, and a few by 1 eV or more. Those starts moved HSE06's vertical levels by 0.4 eV, and formation energies in both HSE06 and r²SCAN by 0.2, apart from two sites in Si₃N₄. Where we compared them, HSE06's gaps of such cells lay from about 1.5 eV under measured ones (SiO₂ and AlN) to about 1 over (Nb₂O₅), so whether a level near an edge is in a real film's gap isn't settled.", "check_against_measurements": "In HSE06, eleven vertical levels in amorphous oxides were 0.9 eV from measured absorption, photoemission and detrapping energies (root mean square), which misses our bar of 0.6, though an absorption also has the attraction that these leave out. The error in a change was 1.2 eV, against 2.1 for predicting none. HSE06's thermodynamic levels in two silicate glasses failed against redox potentials in melts: under 80% of pairs were in order, and changes were worse than predicting none. A melt compensates each charge and these cells don't, and the errors follow the defect's charge, by about 1 eV for each unit.", "definitions": "A level is the Fermi level at which two relaxed charges are equal in energy, whatever barrier lies between them. A vertical level keeps the atoms of its first charge, and has no attraction between electron and hole. Each method's edges are its own highest filled and lowest empty levels of the same cell with nothing added. They can be tail states, and they and the film's own traps can lie on the miscoordinated atoms that a fast quench leaves. U is the level at which a charge gains an electron less that at which it loses one. It is given only at sites where every carrier is on or beside the defect, and the spin on the Nb changes in both steps with no bond between anions made or broken, so its mean needn't be the difference of the mean levels. A carrier counts as spread if under about half of it lies in a sphere of 15 atoms' volume. So small a cell can't hold a shallow, hydrogen-like state. A state with no unpaired electron is spin-restricted. Each method has its own state of each charge, which is the lowest that it found, except that one with a spread carrier has to be 0.7 eV lower to count, and one with a carrier trapped elsewhere 0.5 eV. Charges that weren't tried can be lower, as the film itself can trap further carriers. A bond is any contact within 0.45 Å of the covalent radii's sum that no third atom bridges at over 80°. Formation energies have the Fermi level at the method's own valence edge, and exchange atoms with bcc Nb and α-Ga. They leave out what the glass itself gained, where undoing the defect shows a gain. If the Nb held all the change, its formal valence would be the charge plus 3. An atom's spin or share is that in its Voronoi cell.", "charges_tried": ["+2", "+1", "0", "−1"], "site": "6 of 6", "place_angstrom": [9.45, 6.31, 5.85], "bonds_of_the_Ga_that_was_there_in_r2scan": "O at 1.79, O at 1.84, O at 1.88, O at 1.92 Å", "the_host_cells_atoms_by_number_of_bonds_in_r2scan": {"Ga": {"4": 22, "5": 18, "6": 2}, "O": {"2": 3, "3": 56, "4": 4}}, "structure_before_relaxing_made_from_the_r2scan_host": {"lattice_angstrom": [[10.767, -0.296, 0.068], [-0.297, 10.896, -0.041], [0.068, -0.041, 10.843]], "positions_angstrom": {"Ga1": [1.14, 9.29, 4.59], "Ga2": [8.13, 7.17, 9.25], "Ga3": [4.79, 4.86, 0.23], "Ga4": [2.76, 0.01, 2.78], "Ga5": [1.93, 0.48, 8.75], "Ga6": [10.46, 2.01, 8.88], "Ga7": [9.62, 10.47, 2.36], "Ga8": [2.63, 6.65, 9.75], "Ga9": [4.43, 1.13, 6.6], "Ga10": [5.37, 4.27, 3.19], "Ga11": [-0.05, 8.77, 7.74], "Ga12": [5.37, 4.88, 6.39], "Ga13": [1.69, 6.55, 6.71], "Ga14": [8.33, 4.07, 7.97], "Ga15": [5.57, 1.28, 2.25], "Ga16": [6.08, 7.31, 3.98], "Ga17": [6.95, 11.04, 4.67], "Ga18": [4.02, 10.32, 0.0], "Ga19": [8.25, 4.19, 0.0], "Ga20": [6.28, 8.05, 6.69], "Ga21": [5.65, 3.15, 8.64], "Ga22": [2.65, 7.14, 3.75], "Ga23": [8.39, 2.48, 2.87], "Ga24": [3.41, 2.12, 11.18], "Ga25": [9.33, 2.96, 5.45], "Ga26": [10.01, 5.32, 2.82], "Ga27": [4.48, 9.49, 4.92], "Ga28": [5.53, 7.92, 10.11], "Ga29": [7.33, 6.42, 1.52], "Ga30": [8.85, 9.33, 5.57], "Ga31": [0.51, 1.8, 3.92], "Ga32": [7.67, 0.89, 7.79], "Ga33": [1.18, 8.7, 1.13], "Ga34": [2.63, 3.78, 7.97], "Ga35": [0.85, 4.3, 10.81], "Ga36": [6.8, 9.46, 1.71], "Ga37": [7.45, 1.35, 10.71], "Ga38": [3.2, 9.1, 7.88], "Ga39": [9.34, 10.01, 10.29], "Ga40": [2.76, 3.79, 5.13], "Ga41": [2.18, 4.18, 2.38], "O42": [0.66, 10.89, 3.37], "O43": [6.39, 8.95, 4.95], "O44": [4.17, 9.08, 9.45], "O45": [4.62, 4.16, 4.86], "O46": [1.85, 3.05, 0.83], "O47": [8.11, 0.2, 9.44], "O48": [8.92, 5.49, 1.32], "O49": [6.5, -0.11, 2.95], "O50": [2.04, 2.83, 3.69], "O51": [9.03, 2.27, 7.66], "O52": [2.38, 5.37, 3.85], "O53": [0.07, 2.28, 5.57], "O54": [6.5, 7.65, 8.47], "O55": [3.31, 2.58, 6.48], "O56": [-0.04, 7.01, 7.15], "O57": [5.67, 0.92, 0.41], "O58": [4.03, 4.42, 1.88], "O59": [1.33, 8.23, 2.96], "O60": [5.92, 6.48, 5.75], "O61": [3.74, 1.43, 2.11], "O62": [6.7, 3.9, 7.17], "O63": [8.67, 10.06, 3.92], "O64": [8.17, 10.5, 0.97], "O65": [7.73, 10.59, 6.42], "O66": [5.39, 0.42, 5.21], "O67": [0.04, 0.58, 9.38], "O68": [8.01, 1.86, 4.66], "O69": [8.22, 2.55, 1.02], "O70": [10.43, 9.47, 0.98], "O71": [10.1, 3.4, 10.07], "O72": [6.35, 2.79, 2.83], "O73": [1.39, 9.46, 8.58], "O74": [2.65, 9.86, 1.26], "O75": [4.5, 3.23, 10.19], "O76": [6.45, 5.7, 3.11], "O77": [9.35, 8.56, 9.07], "O78": [8.32, 7.74, 6.36], "O79": [4.35, 6.46, 10.46], "O80": [1.32, 7.36, -0.02], "O81": [1.92, 4.76, 6.51], "O82": [9.19, 4.58, 6.39], "O83": [7.26, 7.95, 2.61], "O84": [0.71, 5.12, 1.68], "O85": [3.22, 0.03, 7.41], "O86": [4.56, 8.86, 6.66], "O87": [2.82, 10.2, 4.4], "O88": [4.4, 4.49, 7.96], "O89": [2.01, 4.9, 9.48], "O90": [1.53, 2.37, 8.52], "O91": [10.02, 1.42, 2.63], "O92": [5.3, 9.14, 0.75], "O93": [4.32, 7.93, 3.7], "O94": [5.84, 1.42, 7.87], "O95": [7.25, 7.6, 0.01], "O96": [9.37, 3.82, 3.69], "O97": [3.19, 0.66, 10.14], "O98": [7.31, 2.98, 9.57], "O99": [10.65, 9.31, 6.05], "O100": [2.78, 7.21, 8.01], "O101": [6.56, 5.01, 0.49], "O102": [8.53, 5.39, 9.23], "O103": [2.04, 7.79, 5.41], "O104": [9.96, 6.56, 4.15], "Nb105": [9.45, 6.31, 5.85]}}, "gap_in_hse06_ev": 3.7, "gap_in_r2scan_ev": 2.48, "levels": [{"charges": "+2/+1", "above_valence_edge_in_hse06_ev": 3.17, "below_conduction_edge_in_hse06_ev": 0.53, "above_valence_edge_in_r2scan_ev": 2.38}, {"charges": "+1/0", "above_valence_edge_in_hse06_ev": 3.84, "below_conduction_edge_in_hse06_ev": -0.14, "above_valence_edge_in_r2scan_ev": 2.82, "notes_on_hse06": ["Here it lies above the conduction edge, so charge 0 is at best metastable."]}, {"charges": "0/−1", "above_valence_edge_in_hse06_ev": 4.48, "below_conduction_edge_in_hse06_ev": -0.78, "above_valence_edge_in_r2scan_ev": 3.69, "notes_on_hse06": ["Here it lies above the conduction edge, so charge −1 is at best metastable."]}], "vertical_levels": [{"from_charge": "+1", "to_charge": "+2", "above_valence_edge_in_hse06_ev": 1.76, "below_conduction_edge_in_hse06_ev": 1.94}, {"from_charge": "0", "to_charge": "+1", "above_valence_edge_in_hse06_ev": 1.42, "below_conduction_edge_in_hse06_ev": 2.28}, {"from_charge": "−1", "to_charge": "0", "above_valence_edge_in_hse06_ev": 2.59, "below_conduction_edge_in_hse06_ev": 1.11}], "u_by_charge_in_hse06_ev": {"+1": 0.67, "0": 0.64}, "states_in_hse06": [{"charge": "+2", "unpaired_electrons": 0, "lowest_of_the_charges_tried_at_fermi_levels": "below 3.17 eV", "formation_energy_in_r2scan_ev": -5.49, "correction_included_in_hse06_ev": 0.88, "bonds_of_the_added_Nb": "O at 1.80, O at 1.82, O at 1.98, O at 1.98, O at 2.17 Å", "unpaired_electrons_tried_in_either_method": [0], "starts": {"HSE06": 1, "r²SCAN": 8}, "largest_force_ev_per_angstrom": 0.01, "relaxed_positions_of_atoms_that_moved_over_0.15_angstrom": {"Ga1": [1.01, 9.21, 4.45], "Ga11": [0.3, 8.18, 8.92], "Ga13": [1.95, 6.57, 6.76], "Ga17": [6.95, 11.25, 4.67], "Ga20": [5.98, 7.93, 6.79], "Ga26": [10.09, 5.25, 2.69], "Ga30": [8.5, 9.23, 5.45], "O43": [6.58, 8.75, 5.17], "O45": [4.65, 4.01, 4.84], "O49": [6.36, -0.17, 3.05], "O56": [0.22, 6.97, 7.48], "O59": [1.31, 8.08, 2.85], "O60": [5.67, 6.43, 5.79], "O63": [8.5, 10.18, 3.87], "O68": [8.0, 2.04, 4.67], "O77": [9.35, 8.42, 9.33], "O78": [8.3, 7.42, 6.49], "O79": [4.29, 6.47, 10.62], "O80": [1.16, 7.57, -0.38], "O82": [9.34, 4.71, 6.38], "O84": [0.82, 5.2, 1.56], "O86": [4.41, 8.88, 6.58], "O99": [10.28, 8.66, 5.56], "O100": [2.93, 7.26, 8.09], "O103": [1.87, 7.66, 5.33], "O104": [9.98, 6.35, 4.17], "Nb105": [9.8, 6.58, 5.97]}}, {"charge": "+1", "unpaired_electrons": 1, "carriers": "on or beside the defect", "lowest_of_the_charges_tried_at_fermi_levels": "above 3.17 eV", "formation_energy_in_r2scan_ev": -3.11, "correction_included_in_hse06_ev": 0.3, "bonds_of_the_added_Nb": "O at 1.82, O at 1.96, O at 2.05, O at 2.08, O at 2.20 Å", "atoms_with_most_spin": [{"atom": "Nb105", "spin": 0.78}], "unpaired_electrons_tried_in_either_method": [1], "starts": {"HSE06": 1, "r²SCAN": 12}, "largest_force_ev_per_angstrom": 0.036, "relaxed_positions_of_atoms_that_moved_over_0.15_angstrom": {"Ga1": [1.14, 9.17, 4.47], "Ga11": [0.32, 8.17, 8.9], "Ga14": [8.41, 4.16, 7.87], "Ga26": [10.07, 5.24, 2.68], "O56": [0.12, 6.94, 7.5], "O59": [1.34, 8.06, 2.86], "O77": [9.38, 8.42, 9.36], "O78": [8.25, 7.85, 6.44], "O80": [1.17, 7.57, -0.38], "O82": [9.32, 4.67, 6.33], "O84": [0.81, 5.19, 1.57], "O96": [9.5, 3.77, 3.61], "O99": [10.48, 8.71, 5.64], "O104": [9.85, 6.4, 4.09], "Nb105": [9.71, 6.66, 5.89]}}, {"charge": "0", "unpaired_electrons": 0, "carriers": "on or beside the defect", "formation_energy_in_r2scan_ev": -0.3, "bonds_of_the_added_Nb": "O at 1.86, O at 1.96, O at 1.96, O at 2.02, O at 2.40, Ga at 2.60 Å", "other_minima": [{"uncorrected_energy_over_this_in_hse06_ev": 0.3, "unpaired_electrons": 2, "carriers": "some away from the defect"}], "unpaired_electrons_tried_in_either_method": [0, 2], "starts": {"HSE06": 2, "r²SCAN": 15}, "largest_force_ev_per_angstrom": 0.014, "relaxed_positions_of_atoms_that_moved_over_0.15_angstrom": {"Ga1": [1.22, 9.16, 4.51], "Ga11": [0.29, 8.18, 8.94], "Ga13": [1.44, 6.56, 6.42], "Ga22": [2.79, 7.09, 3.68], "Ga30": [8.97, 9.47, 5.65], "Ga39": [9.31, 10.16, 10.4], "O44": [3.99, 8.9, 9.44], "O54": [6.6, 7.77, 8.46], "O56": [-0.77, 7.02, 7.95], "O59": [1.36, 8.07, 2.87], "O67": [0.04, 0.7, 9.51], "O73": [1.3, 9.6, 8.51], "O77": [9.41, 8.54, 9.59], "O78": [8.27, 7.87, 6.29], "O80": [1.17, 7.59, -0.32], "O81": [2.08, 4.81, 6.5], "O92": [5.37, 9.2, 0.59], "O95": [7.15, 7.42, -0.01], "O99": [10.61, 8.69, 5.74], "O100": [2.25, 7.31, 7.99], "O101": [6.5, 4.88, 0.66], "O102": [8.26, 5.28, 9.31], "O103": [2.3, 7.8, 5.32], "O104": [9.89, 6.34, 4.21], "Nb105": [9.66, 6.51, 6.05]}}, {"charge": "−1", "unpaired_electrons": 1, "carriers": "on or beside the defect", "formation_energy_in_r2scan_ev": 3.39, "correction_included_in_hse06_ev": 0.02, "bonds_of_the_added_Nb": "O at 1.86, O at 1.89, O at 2.02, O at 2.11, Ga at 2.69 Å", "atoms_with_most_spin": [{"atom": "Nb105", "spin": 0.81}], "other_minima": [{"uncorrected_energy_over_this_in_hse06_ev": -0.3, "unpaired_electrons": 1, "carriers": "some trapped elsewhere in the film"}, {"uncorrected_energy_over_this_in_hse06_ev": 0.4, "unpaired_electrons": 3, "carriers": "some away from the defect"}], "unpaired_electrons_tried_in_either_method": [1, 3], "starts": {"HSE06": 3, "r²SCAN": 21}, "largest_force_ev_per_angstrom": 0.037, "relaxed_positions_of_atoms_that_moved_over_0.15_angstrom": {"Ga2": [8.0, 7.15, 9.02], "Ga11": [-0.07, 8.94, 7.68], "Ga20": [6.06, 7.9, 6.75], "Ga30": [8.92, 9.2, 5.49], "O43": [6.4, 8.79, 5.07], "O44": [4.03, 9.04, 9.55], "O45": [4.64, 4.02, 4.82], "O54": [6.34, 7.94, 8.54], "O60": [5.5, 6.45, 5.72], "O78": [7.83, 6.78, 7.01], "O82": [9.37, 4.52, 6.41], "O99": [10.84, 9.62, 6.11], "O104": [9.89, 6.42, 4.09], "Nb105": [9.31, 6.56, 5.85]}}]}